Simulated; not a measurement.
{"formula": "FeV2O6", "space_group": "P4_2nm", "property": "band gap", "method": {"name": "HSE06, without phonons or spin–orbit coupling", "program": "dft", "known_error": "In our tests on 44 magnetic insulators of 3d metals, HSE06 missed the measured gap, mostly an edge of absorption, by 0.7 eV on average, and was usually too wide."}, "notes": ["Whether the gap is direct is judged in the zone of the magnetic cell, which is twice as large as the crystal's primitive cell and folds its bands.", "HSE06 can hold up moments and open a false gap in a compound that is really a metal, as many with one d electron or a mixed valence are.", "The remaining notes are on the crystal's structure and ground state.", "r²SCAN+U can choose the wrong magnetic order, or give one to a crystal that really has none.", "With a U, an order of the d orbitals can distort a crystal far more than it really does."], "structure": {"cell": {"a": 4.504, "c": 8.801}, "sites": [["Fe", "2a", 0, 0, 0], ["V", "2a", 0, 0, 0.3315], ["V", "2a", 0, 0, 0.6578], ["O", "4c", 0.1918, 0.1918, 0.5099], ["O", "4c", 0.206, 0.206, 0.829], ["O", "4c", 0.2081, 0.2081, 0.1737]], "relaxed_in": "r²SCAN+U (U = 2.5 eV on Fe and 1 eV on V)", "starting_structure": "a guess, made by putting other elements into another crystal's structure, and relaxing or resizing it with learned potentials"}, "values": {"band_gap_eV": 2.18, "gap_type": "indirect", "least_direct_gap_eV": 2.23, "sizes_of_the_largest_moments_within_atomic_spheres_μB": {"Fe": 3.98, "V": 0.8}}, "ground_state": {"method": "r²SCAN+U", "program": "dft", "energy_above_hull_meV_per_atom": 60, "band_gap_eV": 0.95, "magnetic_order": "antiferromagnetic"}, "notes_on_the_results": {"notes": ["The remaining notes are on the crystal's structure and ground state.", "The crystal's relaxation began in space group P4_2/mnm with 18 atoms in the primitive cell, and didn't keep that symmetry.", "Another structure of this formula, one from the Materials Project in space group C2/c, lies 44 meV per atom below the crystal."]}, "run_times": {"this_property": ["HSE06 single point with band energies, 2 runs (36 atoms, 32 k-points, spin-polarised): 2.5 min (bands at 1 k-point) and 3.8 min (bands at 5 k-points) on 16 vCPUs (Intel Xeon)."]}}